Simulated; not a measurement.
{"formula": "C26H36N2O2", "space_group": "P-1", "property": "relaxed structure and formation energy", "method": {"name": "r²SCAN+rVV10", "program": "dft", "known_error": "On molecular and organic crystals with hydrogen in our tests, none with a Hubbard U, it put 14 formation energies 0.1 eV per atom below their measured enthalpies, and made volumes 5% too small, on average. Its competing phases and elements may have used any of our builds. Put on one zero, their energies agreed within 0.13 meV per atom in nine of ten, but about one magnetic run in fifty ended in another state."}, "notes": ["The hull is built from a list of measured and predicted phases of these elements, in the same method. Most of those were relaxed by a learned potential and then loosely by DFT, which in a few left the potential's cell as it was.", "The formation energy leaves out zero-point energy, which matters with so much hydrogen.", "The cohesive energy is relative to free atoms, and not to free molecules.", "An organic compound can lie far above the hull and still keep, since its bonds change only over high barriers.", "The groups are judged by their atoms' distances, and leave out bonds to metals.", "A label such as C1 counts that element's sites, in the structure's order.", "The formation energy is relative to graphite, H₂ molecules, O₂ molecules and N₂ molecules.", "Our list of phases has no other structure of this formula, so none was compared.", "In a crystal of molecules, the gap in r²SCAN+rVV10 was typically 35 to 45% narrower than by G₀W₀ in our tests."], "structure": {"cell": {"a": 5.228, "b": 7.395, "c": 13.481, "alpha": 84.51, "beta": 82.65, "gamma": 84.83}, "sites": [["C", "2i", 0.0161, 0.265, 0.4689], ["C", "2i", 0.0227, 0.9336, 0.5461], ["C", "2i", 0.057, 0.9531, 0.2839], ["C", "2i", 0.1462, 0.4746, 0.7834], ["C", "2i", 0.226, 0.8715, 0.1097], ["C", "2i", 0.2566, 0.8597, 0.211], ["C", "2i", 0.2972, 0.2857, 0.425], ["C", "2i", 0.3213, 0.1783, 0.3334], ["C", "2i", 0.3591, 0.3482, 0.8216], ["C", "2i", 0.3563, 0.7914, 0.9324], ["C", "2i", 0.3965, 0.3306, 0.9229], ["C", "2i", 0.3969, 0.777, 0.0411], ["C", "2i", 0.4653, 0.7485, 0.2451], ["H", "2i", -0.0092, 0.5017, 0.8436], ["H", "2i", 0.0237, 0.7043, 0.4529], ["H", "2i", 0.0496, 0.9345, 0.7572], ["H", "2i", 0.0853, 0.1425, 0.6833], ["H", "2i", 0.0636, 0.4199, 0.7234], ["H", "2i", 0.0632, 0.9563, 0.0838], ["H", "2i", 0.1139, 0.6422, 0.5735], ["H", "2i", 0.2184, 0.9476, 0.564], ["H", "2i", 0.167, 0.7472, 0.9233], ["H", "2i", 0.2195, 0.6051, 0.7523], ["H", "2i", 0.2377, 0.2607, 0.2714], ["H", "2i", 0.2607, 0.4056, 0.9751], ["H", "2i", 0.343, 0.4269, 0.4064], ["H", "2i", 0.3645, 0.9316, 0.899], ["H", "2i", 0.3806, 0.832, 0.3743], ["H", "2i", 0.4269, 0.2236, 0.4784], ["H", "2i", 0.5029, 0.7059, 0.8895], ["H", "2i", 0.52, 0.1325, 0.3055], ["O", "2i", 0.5012, 0.2692, 0.6557], ["N", "2i", 0.1691, 0.0198, 0.3666]], "relaxed_in": "r²SCAN+rVV10", "before_relaxation": {"source": "a measured one from the Crystallography Open Database", "space_group": "P-1", "cell": {"a": 5.382, "b": 7.554, "c": 13.718, "alpha": 84.48, "beta": 81.45, "gamma": 83.47}, "sites": [["C", "2i", 0.0139, 0.259, 0.4659], ["C", "2i", 0.0209, 0.9366, 0.546], ["C", "2i", 0.0635, 0.9448, 0.288], ["C", "2i", 0.1456, 0.4769, 0.7882], ["C", "2i", 0.2328, 0.8688, 0.1143], ["C", "2i", 0.2629, 0.8536, 0.214], ["C", "2i", 0.2889, 0.2758, 0.4221], ["C", "2i", 0.3171, 0.1661, 0.3332], ["C", "2i", 0.3582, 0.3507, 0.8231], ["C", "2i", 0.3619, 0.7952, 0.9375], ["C", "2i", 0.3957, 0.3306, 0.9225], ["C", "2i", 0.4019, 0.7769, 0.0448], ["C", "2i", 0.4685, 0.7431, 0.2447], ["H", "2i", 0.0141, 0.5004, 0.8443], ["H", "2i", 0.0167, 0.7159, 0.4636], ["H", "2i", 0.0298, 0.954, 0.7469], ["H", "2i", 0.0586, 0.141, 0.683], ["H", "2i", 0.0744, 0.4228, 0.7378], ["H", "2i", 0.0935, 0.9435, 0.0931], ["H", "2i", 0.102, 0.6579, 0.5708], ["H", "2i", 0.194, 0.9438, 0.5626], ["H", "2i", 0.1956, 0.759, 0.932], ["H", "2i", 0.2103, 0.5896, 0.7598], ["H", "2i", 0.2475, 0.2366, 0.2771], ["H", "2i", 0.2782, 0.3929, 0.9692], ["H", "2i", 0.3187, 0.4019, 0.4019], ["H", "2i", 0.3707, 0.9199, 0.9111], ["H", "2i", 0.396, 0.816, 0.3677], ["H", "2i", 0.4056, 0.2252, 0.4694], ["H", "2i", 0.4933, 0.7185, 0.8997], ["H", "2i", 0.4969, 0.1256, 0.3121], ["O", "2i", 0.4961, 0.2783, 0.6575], ["N", "2i", 0.1715, 0.012, 0.3683]]}}, "values": {"formation_energy_eV_per_atom": -0.151, "energy_above_hull_meV_per_atom": 119, "cohesive_energy_eV_per_atom": 4.69, "band_gap_eV": 3.83, "gap_is_direct": false, "least_direct_gap_eV": 3.86, "density_g_per_cm3": 1.32, "volume_Å3_per_atom": 7.77, "magnetic_order": "none", "covalent_groups_of_non_metals_per_formula_unit": {"C26H36N2O2": 1}, "dimensions_of_bonding": 0, "is_polar": false, "nearest_neighbours_Å": {"H–O": 1.01, "C–H": 1.09, "C–O": 1.36, "C–C": 1.39, "C–N": 1.47}, "neighbours": {"C1 and C7": "2 H at 1.09 Å (107 to 108° apart) and 2 C at 1.52 to 1.54 Å (C–C–C 102 to 103°)", "C2": "1 H at 1.10 Å, 1 N at 1.49 Å and 2 C at 1.54 Å", "C3 and C8": "2 H at 1.09 to 1.10 Å (107° apart), 1 N at 1.47 to 1.48 Å and 1 C at 1.51 to 1.52 Å (N–C–C 104 to 113°)", "C4 and C10": "3 H at 1.09 to 1.10 Å and 1 C at 1.50 Å", "C5 and C11": "1 H at 1.09 Å and 2 C at 1.39 to 1.40 Å (C–C–C 122°)", "C6, C9 and C12": "3 C at 1.39 to 1.51 Å", "C13": "1 O at 1.36 Å and 2 C at 1.40 Å", "H1, H2, H3, H4, H5, H6, H7, H8, H9, H10, H11, H12, H13, H14, H16, H17 and H18": "1 C at 1.09 to 1.10 Å", "H15": "1 O at 1.01 Å, facing 1 N at 1.70 Å (O–H···N 153°)", "O": "1 H at 1.01 Å and 1 C at 1.36 Å", "N": "3 C (1 at 1.47, 1 at 1.48 and 1 at 1.49 Å)"}, "lowest_mixture_of_other_formulas": [{"formula": "CH4", "space_group": "I-43m", "share_of_atoms": 0.492, "formation_energy_eV_per_atom": -0.258, "structure_is_from": "the Materials Project"}, {"formula": "C", "share_of_atoms": 0.295}, {"formula": "NH3·H2O", "space_group": "Pbca", "share_of_atoms": 0.212, "formation_energy_eV_per_atom": -0.675}], "energy_above_that_mixture_meV_per_atom": 119}, "measured": ["Measured at 150 K: a = 5.382 Å, b = 7.554 Å, c = 13.718 Å, α = 84.48°, β = 81.45° and γ = 83.47° (Chem.Commun., 2014; COD 7116131). The relaxed volume is 6.1% smaller. In the measured cell, the relaxed fractional coordinates put every atom but H within 0.11 Å of its measured place, and every H within 0.26 Å. A measured place of H is often rough, above all where it was found with X-rays, which hardly see H and put it too near the atom that it is bonded to."], "notes_on_the_results": {"notes": ["DFT reaches this structure both by itself and after a learned potential has taken the relaxation's first steps. No distortion of lower symmetry was looked for, except any that an order of spins or orbitals brings, so the crystal may be unstable against one.", "Its volume ends 6% smaller than in the measured structure from which it began. The calculation leaves out thermal and zero-point expansion.", "The strongest bonds, judged by their lengths, form separate C₂₆H₃₆O₂N₂ groups, and the shortest contact between those is H–H at 2.16 Å. Between atoms other than H it is C–C at 3.38 Å.", "No moments survive from a start with parallel spins.", "The band gap is indirect, from Γ to a point near k = (0.07, 0.36, 0.25). The least direct gap lies at a point near k = (0.06, 0.22, 0.17). Here k is in the reciprocal axes of the conventional cell."]}, "run_times": {"relaxation_and_ground_state": ["The learned potential PET-MAD, first guess at the structure, which DFT may not use (66 atoms): 32 s on 4 vCPUs (Intel Xeon).", "r²SCAN+rVV10 single point, 2 runs (66 atoms, spin-polarised): 14 s (16 k-points) and 14 s (20 k-points) on 16 vCPUs (AMD EPYC).", "r²SCAN+rVV10 relaxation, 4 runs (66 atoms): from 10 s (24 k-points, 2 steps) to 28 s (16 k-points, 14 steps) on 16 vCPUs (AMD EPYC), summing to 77 s.", "r²SCAN+rVV10 single point with band energies, 3 runs (66 atoms, 24 k-points): from 10 s (bands at 15 k-points) to 26 s (bands at 110 k-points) on 16 vCPUs (AMD EPYC), summing to 50 s.", "Together these used 43 vCPU-minutes."]}}